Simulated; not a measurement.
{"formula": "ZnBe2S3", "space_group": "Fdd2", "property": "large polarons", "method": {"name": "r²SCAN, by Fröhlich's model and Feynman's solution of it, from the band masses, the Born charges and the vibrations at Γ", "program": "dft", "known_error": "In our tests on six simple semiconductors and halides, the electrons' coupling lay within 20% of the value that follows from measurements in five (listed by Devreese, arXiv:cond-mat/0004497) and was half of it in CuCl (whose measured phonon we took from memory), and holes, edges of d or f bands and compounds of Pb, Bi or Po weren't tested."}, "notes": ["Masses are in electron masses, at the polar phonons' energy from each band edge, and α is the Fröhlich coupling. The model leaves out short-range forces, which can trap a carrier whatever its α.", "Here k is in the reciprocal vectors of the cell that is given.", "The remaining notes are on the crystal's structure and ground state.", "The gap in r²SCAN is typically 20 to 30% too narrow, by our tests."], "structure": {"cell": {"a": 7.148, "b": 21.424, "c": 10.031}, "sites": [["Zn", "16b", 0.0017, 0.1696, 0], ["Be", "8a", 0, 0, 0.0005], ["Be", "8a", 0, 0, 0.4999], ["Be", "16b", 0.0009, 0.1656, 0.4991], ["S", "16b", 0.0018, 0.2576, 0.1332], ["S", "16b", 0.0161, 0.4212, 0.6233], ["S", "16b", 0.0162, 0.0825, 0.6174]], "relaxed_in": "r²SCAN", "starting_structure": "a calculated one from the Alexandria database"}, "values": {"electron_frohlich_coupling": 0.647, "electron_polaron_binding_meV": 40, "electron_polaron_mass_m_e": 0.45, "hole_frohlich_coupling": 0.987, "hole_polaron_binding_meV": 61, "hole_polaron_mass_m_e": 0.95, "mean_longitudinal_polar_phonon_meV": 61}, "ground_state": {"method": "r²SCAN", "program": "dft", "energy_above_hull_meV_per_atom": 19, "magnetic_order": "none"}, "notes_on_the_results": {"notes": ["ε∞ is 5.14 and ε₀ is 7.75, and 1/ε∞ − 1/ε₀, as a mean over directions, is 0.0654. The longitudinal polar modes that screen most lie between 24 and 77 meV. One mean stands for them only roughly.", "Electrons, at Γ: the conductivity mass is 0.40, and α uses ⟨√m⟩² = 0.41. Summed over the polar modes, α is 0.65, and with a mean phonon of 61 meV the length √(ħ/2mω) is 12.3 Å. The polaron is bound by 39.5 meV, and its mass is 0.45. Another valley at the zone-boundary point k = (0, 0, 1), 0.12 eV further from the gap, is left out.", "Holes, at Γ: the conductivity mass is 0.78, and α uses ⟨√m⟩² = 0.97, over 2 bands. Summed over the polar modes, α is 0.99, and with a mean phonon of 61 meV the length √(ħ/2mω) is 8.1 Å. The polaron is bound by 60.5 meV, and its mass is 0.95. By direction and band, the masses run from about 0.30 to 4.4 or more, so one mass stands for them only roughly. The band is no ellipsoid, and by a rough estimate its warping could change the polaron's mass by a tenth to a fifth.", "Each band within 0.12 eV of an edge is calculated out to 0.4 Å⁻¹ from it, and interpolated smoothly between the calculated directions. The conductivity mass is from the carriers' mean squared speed in those bands, by Boltzmann's weights. Their kT is set to two fifths of the phonons' energy, so that a parabolic band's current would be carried at that energy.", "For the coupling and the range of masses, a band is taken as a parabola in each direction, which understates α and the polaron's mass where it flattens further out. Where it doesn't reach the phonons' energy, the parabola is fitted where it comes nearest to that, and is rough. In the coupling, a split-off band counts by its Boltzmann factor at 300 K, or is left out if it's over 0.04 eV away and flat in some direction. A polaron's mass is the conductivity mass times the factor that Feynman's whole solution gives for the ellipsoid that best fits its band."]}, "run_times": {"this_property": ["r²SCAN DFPT Γ-point phonons, permittivity and Born charges with their ground state (24 atoms, 32 k-points, further k-points of its own for the field's response): 78 s on 16 vCPUs (AMD EPYC).", "r²SCAN single point with band energies (24 atoms, 32 k-points, bands at 56 k-points): 15 s on 16 vCPUs (AMD EPYC).", "r²SCAN single point with band energies, 4 runs (24 atoms, 32 k-points): from 24 s (bands at 14 k-points) to 4.5 min (bands at 169 k-points) on 4 vCPUs, summing to 5.8 min.", "Together these used 48 vCPU-minutes."]}}